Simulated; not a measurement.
{"formula": "MnFe2CuN", "space_group": "P4/mmm", "property": "relaxed structure and formation energy", "method": {"name": "r²SCAN", "program": "dft", "known_error": "On magnetic metals in our tests, it missed measured formation enthalpies by 0.08 eV per atom and volumes by 2% on average. Its competing phases and elements may have used any of our builds. Put on one zero, their energies agreed within 0.13 meV per atom in nine of ten, but about one magnetic run in fifty ended in another state."}, "notes": ["A learned potential took the relaxation's first steps, and DFT finished it. No distortion of lower symmetry was looked for, except any that an order of spins or orbitals brings, so the crystal may be unstable against one.", "The hull is built from a list of measured and predicted phases of these elements, in the same method. Most of those were relaxed by a learned potential and then loosely by DFT, which in a few left the potential's cell as it was.", "In our tests the cohesive energies of 22 transition metals missed by 0.4 eV per atom on average, and a compound carries its elements' errors in proportion.", "The states at the Fermi level are averaged over about 0.1 eV.", "Our list of phases has no other structure of this formula, so none was compared.", "r²SCAN can give a metal moments that are too large, or that the real one lacks, and can choose the wrong order.", "r²SCAN puts the magnetic metals Cr, Fe and Co too low in energy beside many of their compounds, so this crystal's energy above the hull may be too high."], "values": {"formation_energy_eV_per_atom": -0.111, "energy_above_hull_meV_per_atom": 124, "cohesive_energy_eV_per_atom": 4.36, "band_gap_eV": 0.0, "states_at_fermi_level_per_eV_per_atom": 0.38, "unenhanced_sommerfeld_coefficient_mJ_per_K2_per_mol_of_atoms": 0.89, "density_g_per_cm3": 7.2, "volume_Å3_per_atom": 11.27, "magnetic_order": "ferromagnetic", "kind_of_order_is_decided_in_this_method": true, "net_moment_μB_per_formula_unit": 8.84, "dimensions_of_bonding": 3, "is_polar": false, "nearest_neighbours_Å": {"Fe–N": 1.88, "Mn–N": 1.99, "Mn–Cu": 2.66}, "neighbours": {"Mn": "2 N at 1.99 Å (180° apart), 4 Cu at 2.66 Å and 8 Fe at 2.74 Å", "Fe": "2 N at 1.88 Å (180° apart), 4 Fe at 2.66 Å, 4 Mn at 2.74 Å and 4 Cu at 2.74 Å", "Cu": "4 Mn at 2.66 Å and 8 Fe at 2.74 Å [cuboctahedron]", "N": "4 Fe at 1.88 Å and 2 Mn at 1.99 Å [NFe₄Mn₂ octahedron]"}, "shortest_distances_of_other_pairs_Å": {"Mn–Mn": 3.77, "Cu–Cu": 3.77}, "lowest_mixture_of_other_formulas": [{"formula": "MnN", "space_group": "Fm-3m", "share_of_atoms": 0.4, "formation_energy_eV_per_atom": -0.587, "structure_is_from": "the Materials Project"}, {"formula": "Fe", "share_of_atoms": 0.4}, {"formula": "Cu", "share_of_atoms": 0.2}], "energy_above_that_mixture_meV_per_atom": 124}, "structure": {"cell": {"a": 3.766, "c": 3.971}, "sites": [["Mn", "1a", 0, 0, 0], ["Fe", "2e", 0, 0.5, 0.5], ["Cu", "1c", 0.5, 0.5, 0], ["N", "1b", 0, 0, 0.5]], "relaxed_in": "r²SCAN", "before_relaxation": {"source": "a calculated one from the Alexandria database", "space_group": "P4/mmm", "cell": {"a": 3.771, "c": 3.918}, "sites": [["Mn", "1a", 0, 0, 0], ["Fe", "2e", 0, 0.5, 0.5], ["Cu", "1c", 0.5, 0.5, 0], ["N", "1b", 0, 0, 0.5]]}}, "notes_on_the_results": {"notes": ["The formation energy is relative to antiferromagnetic δ-Mn (lower in r²SCAN than its usual form), ferromagnetic bcc Fe, fcc Cu and N₂ molecules."]}, "run_times": {"relaxation_and_ground_state": ["The learned potential PET-OMat, first guess at the structure, which DFT may not use (5 atoms): 8 s on 4 vCPUs (AMD EPYC).", "r²SCAN single point, 15 runs (spin-polarised): from 5 s (5 atoms, 144 k-points) to 33 s (10 atoms, 320 k-points, light settings) on 4 vCPUs (AMD EPYC), summing to 4.4 min.", "r²SCAN single point, 5 runs (spin-polarised): from 9 s (10 atoms, 300 k-points, light settings) to 42 s (20 atoms, 500 k-points) on 16 vCPUs (AMD EPYC), summing to 1.8 min.", "r²SCAN relaxation (5 atoms, 686 k-points, spin-polarised, 6 steps): 17 s on 4 vCPUs (AMD EPYC).", "r²SCAN relaxation, 5 runs (spin-polarised): from 19 s (10 atoms, 7×7×7 k-mesh, 7 steps) to 43 s (20 atoms, 192 k-points, 8 steps) on 16 vCPUs (AMD EPYC), summing to 2.5 min.", "r²SCAN single point with band energies (5 atoms, 2,000 k-points, bands at 343 k-points, spin-polarised): 13 s on 16 vCPUs (AMD EPYC).", "Together these used 92 vCPU-minutes."]}}